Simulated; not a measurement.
{"formula": "Cr2PaMoO8", "space_group": "C2", "property": "effective masses", "method": {"name": "r²SCAN+U without spin–orbit coupling or phonons, as the bare bands' conductivity masses, averaged over each edge's carriers at 300 K", "program": "The DFT code and BoltzTraP2 26.3.1", "known_error": "We have no test on magnets or on f bands, whose masses depend strongly on the functional and the U."}, "notes": ["A carrier's mass is the harmonic mean over directions.", "The distance to the next band is the least at one k-point, among the states within 0.1 eV of the edge.", "A density-of-states mass is that of one band with both spins which would hold as many carriers.", "The moments are held in their order, which a real crystal may have lost at 300 K. Another order, even of nearly the same energy, can halve or double a heavy mass.", "These masses can depend strongly on the U, and with the same U two codes differed by a quarter in one of our tests. Real carriers in such a crystal may hop as small polarons, which are left out.", "In reality an actinide's 5f bands are much changed by spin–orbit coupling and by correlation, which are left out, so the figures for any edge that is made of them are only a rough guide.", "Coordinates of k are in the reciprocal axes of the conventional cell.", "The remaining notes are on the crystal's structure and ground state.", "Few compounds of Pa have been made, so a missing competing phase is likelier than usual.", "The gap in r²SCAN+U may be too narrow, but a U on Mo or W can also open a gap in a crystal that is really a metal.", "r²SCAN+U can choose the wrong magnetic order, or give one to a crystal that really has none.", "With a U, an order of the d orbitals can distort a crystal far more than it really does."], "caution": "Some of these results are doubtful; see the notes after them.", "structure": {"cell": {"a": 6.501, "b": 10.501, "c": 4.917, "beta": 129.57}, "sites": [["Cr", "2a", 0, 0, 0], ["Cr", "2b", 0, 0.1644, 0.5], ["Pa", "2a", 0, 0.4388, 0], ["Mo", "2b", 0, 0.712, 0.5], ["O", "4c", 0.1548, 0.8669, 0.8964], ["O", "4c", 0.1849, 0.2821, 0.4149], ["O", "4c", 0.2457, 0.5508, 0.5009], ["O", "4c", 0.2486, 0.1211, 0.0172]], "relaxed_in": "r²SCAN+U (U = 1 eV on Cr and 2.7 eV on Mo)", "starting_structure": "a calculated one from the Alexandria database"}, "values": {"electron_mass_mₑ": 1.7, "electron_masses_by_direction_mₑ": {"along b": 1.2, "at 19° from a": 1.4, "at 19° from the normal to the ab plane": 4.3}, "electron_density_of_states_mass_mₑ": 1.2, "effective_density_of_conduction_states_at_300_K_per_cm3": 3.3e+19, "conduction_bottom_at": "zone-boundary point k = (1, 0, −0.5)", "distance_to_the_next_conduction_band_of_its_spin_eV": 0.93, "distance_to_the_conduction_bottom_of_the_other_spin_eV": 0.85, "hole_mass_mₑ": 2.7, "hole_masses_by_direction_mₑ": {"at 11° from the normal to the ab plane": 1.3, "along b": 3.8, "at 11° from a": 16}, "hole_density_of_states_mass_mₑ": 2.7, "effective_density_of_valence_states_at_300_K_per_cm3": 1.1e+20, "valence_top_at": "zone-boundary point k = (1, 0, −0.5)", "distance_to_the_next_valence_band_of_its_spin_eV": 0.33, "distance_to_the_valence_top_of_the_other_spin_eV": 1.2}, "ground_state": {"method": "r²SCAN+U", "program": "dft", "energy_above_hull_meV_per_atom": 127, "magnetic_order": "ferromagnetic", "kind_of_order_is_decided_in_this_method": false}, "notes_on_the_results": {"notes": ["The gap of these bands, 0.95 eV, is well under HSE06's, 1.91, but HSE06 can overstate the gaps of such compounds, so either may be the nearer.", "The remaining notes are on the crystal's structure and ground state.", "The crystal's relaxation moved far from the starting structure.", "The crystal's relaxation began in space group I-4m2 with 12 atoms in the primitive cell, and didn't keep that symmetry.", "The magnetic order is undecided, since no other order was obtained on this structure.", "The gap depends on the order: in r²SCAN+U and on the same k-points, another state, with opposed spins and no net moment, has a gap that is 0.34 eV wider."]}, "run_times": {"this_property": ["r²SCAN+U single point with band energies, 5 runs (12 atoms, 288 k-points, spin-polarised): from 72 s (bands at 125 k-points) to 2.4 min (bands at 259 k-points) on 16 vCPUs (Intel Xeon), summing to 8.9 min.", "BoltzTraP2, band interpolation and Boltzmann transport (12 atoms, 4 bands, 631 irreducible k-points): 9 s on 4 vCPUs (AMD EPYC).", "Together these used 2.4 vCPU-hours."]}}